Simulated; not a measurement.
{"formula": "SrTi2Pt2", "space_group": "I4/mmm", "property": "optical response and colour of a metal", "method": {"name": "r²SCAN", "program": "dft", "known_error": "In our tests on 21 metals, its reflectance near 633 nm missed the measured one by 4 percentage points in the median, but by 19 to 28 in copper, TiN and AuAl₂, and in an earlier test by 38 in VN."}, "notes": ["The spectrum is that of independent particles, without local fields or spin–orbit coupling. The free electrons' damping isn't calculated, but taken as 0.1 eV. The transitions between bands are smeared by 0.1 eV, and their lifetimes, which would smooth peaks and dips, are left out.", "A reflectance is a flat surface's at normal incidence, and the colour is that of its mirror reflection in daylight. They and ε are means over polarisations. The film is free-standing and has that mean ε, and the sunlight is AM1.5G. The sphere is far smaller than the wavelength, and a value for a range is a mean over photon energy.", "The lowest plasmon is taken as the first energy at which ε₁ rises through zero with an ε₂ under 2, or under 5 if that zero is sharp. The strongest peak of energy loss can lie far higher. Over 8 eV ε₁ often grazes zero, so the plasmon can be many eV wide, and another zero could have counted. Its energy hasn't been tested against measurement."], "structure": {"cell": {"a": 4.428, "c": 10.671}, "sites": [["Sr", "2a", 0, 0, 0], ["Ti", "4d", 0, 0.5, 0.25], ["Pt", "4e", 0, 0, 0.3719]], "relaxed_in": "r²SCAN", "starting_structure": "a calculated one from the Alexandria database"}, "values": {"unscreened_plasma_energy_of_free_electrons_eV": 3.25, "least_unscreened_plasma_energy_over_polarisations_eV": 2.65, "polarisation_of_plasmon_and_onset": "across c", "lowest_plasmon_eV": 11.75, "interband_onset_eV": null, "reflectance_percent": {"450 nm": 42, "550 nm": 46, "633 nm": 50, "650 nm": 49}, "permittivity_at_633_nm": {"ε1": 0.95, "ε2": 17}, "interband_ε2": {"0.5 eV": 56, "0.75 eV": 31, "1 eV": 22, "1.25 eV": 21, "1.5 eV": 15, "2 eV": 17, "3 eV": 7.1, "5 eV": 13}, "colour_CIELAB": {"L*": 74, "a*": 1, "b*": 5, "C*": 5}, "sunlight_absorbed_by_an_opaque_piece_percent": 50, "daylight_through_a_10_nm_film_percent": 32, "width_of_hyperbolic_range_eV": 0.0, "absorption_of_a_small_sphere_in_water_um2_per_um3": {"400 to 700 nm": 20, "700 to 1350 nm": 7.6}, "mean_interband_ε2_from_800_to_2500_nm": 27}, "ground_state": {"method": "r²SCAN", "program": "dft", "energy_above_hull_meV_per_atom": 25, "magnetic_order": "none"}, "notes_on_the_results": {"notes": ["The free electrons' plasma energy is 3.25 eV (3.5 across c and 2.7 along c). The plasmon is given for light polarised across c, where the crystal conducts best. That polarisation's ε₁ first rises through zero at 1.11 eV, but with an ε₂ of 18 that is too damped to count as a plasmon. The lowest zero that is sharp, or has little loss, is the plasmon at 11.75 eV.", "Up to 8 eV, the mean ε₂ of the transitions between bands has local peaks of 56 at 0.5 eV and 13 at 4.9 eV. For light polarised across c, the ε₂ of the transitions between bands is already over 1 at 0.3 eV, the lowest energy that is looked at, so no onset is given. A clear window, in which it stays under 1 just above the plasmon, is looked for only where the plasmon lies under 5 eV.", "At 633 nm, by axis, ε is 4.1 + 14i across c and −5.3 + 24i along c. Depending on the polarisation, it reflects 44% across c and 61% along c, a contrast of 17 points.", "Between 0.5 and 5 eV, a small sphere of it in water absorbs with its most prominent peak at 2.96 eV, where its cross-section for each volume is 32 μm² per μm³ and ε is 1.0 + 5.9i for the polarisation that absorbs most. By 5 eV that cross-section has risen further, to 44. The sphere's plasmon needs ε₁ near −3.5 and a small ε₂.", "From 4.50 eV to 5.04 eV, ε₁ is negative for one polarisation and positive for another, and that is the widest of several such stretches. But to count as hyperbolic it has to be larger in size than ε₂ in both, and no such range is 0.05 eV wide. Within that stretch it comes nearest at 4.87 eV, where ε is 4.2 + 15i across c and −2.5 + 9.3i along c."]}, "run_times": {"this_property": ["r²SCAN single point with independent-particle optics (5 atoms, 576 k-points, 92 bands, k·p interpolation between the k-points): 50 s on 4 vCPUs (AMD EPYC)."]}}